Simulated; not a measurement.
{"formula": "Co3Rh2Ir4", "space_group": "C2/m", "property": "electric field gradients and quadrupole couplings", "method": {"name": "r²SCAN", "program": "dft", "known_error": "These runs use the DFT code's usual PAW data, as the ground state did."}, "notes": ["The gradients are for atoms at rest. Vzz is the tensor's principal value of largest size. A coupling is the size of eQVzz/h, for the isotope's tabulated quadrupole moment Q (Stone, IAEA, INDC(NDS)-0833, 2021). A site's number counts its element's sites in the structure's order.", "Spin–orbit coupling is left out, which can move the gradients at and beside Ir. In our tests it moved some heavy elements' by next to nothing, and Bi's in Bi₂Se₃ by over half.", "The gradients are those of the magnetic state, whose order, uneven filling of the orbitals or slight distortion can give a site a gradient or an asymmetry that the structure's symmetry forbids. Where it makes a site's atoms differ, the largest is given. An NQR line leaves out the hyperfine field of that order, which would split it.", "The remaining notes are on the crystal's structure and ground state.", "r²SCAN puts the magnetic metals Cr, Fe and Co too low in energy beside many of their compounds, so one that has been made can seem unstable, most of all where that element is among its competing phases.", "r²SCAN can give a metal moments that are too large, or that the real one lacks, and can choose the wrong order."], "caution": "Some of these results are doubtful; see the notes after them.", "values": {"sites": {"Co1": {"Vzz_1e21_V_per_m2": -3.04, "asymmetry": 0.13, "isotope": "59Co", "quadrupole_coupling_size_MHz": 30.9, "highest_NQR_line_MHz": 6.61}, "Co2": {"Vzz_1e21_V_per_m2": 2.62, "asymmetry": 0.27, "isotope": "59Co", "quadrupole_coupling_size_MHz": 26.6, "highest_NQR_line_MHz": 5.65}, "Rh": {"Vzz_1e21_V_per_m2": -3.42, "asymmetry": 0.46}, "Ir1": {"Vzz_1e21_V_per_m2": 2.96, "asymmetry": 0.62, "Vzz_axis": "at 44° to its shortest bond (to Co)", "isotope": "191Ir", "quadrupole_coupling_size_MHz": 58.4, "highest_NQR_line_MHz": 31.0}, "Ir2": {"Vzz_1e21_V_per_m2": 5.41, "asymmetry": 0.28, "Vzz_axis": "at 69° to its shortest bond (to Co)", "isotope": "191Ir", "quadrupole_coupling_size_MHz": 107, "highest_NQR_line_MHz": 54.0}}}, "structure": {"cell": {"a": 8.794, "b": 2.678, "c": 10.903, "beta": 112.82}, "sites": [["Co", "2a", 0, 0, 0], ["Co", "4i", 0.1198, 0, 0.4484], ["Rh", "4i", 0.4374, 0, 0.7741], ["Ir", "4i", 0.2222, 0, 0.8894], ["Ir", "4i", 0.3445, 0, 0.3427]], "relaxed_in": "r²SCAN", "starting_structure": "a calculated one from the Alexandria database"}, "ground_state": {"method": "r²SCAN", "program": "dft", "energy_above_hull_meV_per_atom": 42, "magnetic_order": "ferromagnetic"}, "notes_on_the_results": {"notes": ["By Löwdin's projections in the DFT code, Ir1's d orbitals hold 7.89 electrons, and dxy + dx²−y² − (dxz + dyz)/2 − dz² is −0.11, with z along the axis of Vzz; Ir2's d orbitals hold 7.96 electrons, and dxy + dx²−y² − (dxz + dyz)/2 − dz² is −0.02, with z along the axis of Vzz. These counts move charge from anions to cations, so they compare only between sites with like neighbours, and to about 0.03 electron. A positive imbalance makes Vzz more positive, but uneven p orbitals, which aren't counted, often outweigh it.", "The gradient at Ir1 and Ir2 is less sure than the known error says.", "At Co1, Co2 and Rh, a coarser mesh of k-points may change the gradient by up to a quarter, or by 0.04 × 10²¹ V/m² where it is small."]}, "run_times": {"this_property": ["r²SCAN single point with electric field gradients (9 atoms, 3,456 k-points, spin-polarised): 6.1 min on 16 vCPUs (Intel Xeon).", "r²SCAN single point with electric field gradients on a coarser k-mesh as a check (9 atoms, 1,728 k-points, spin-polarised): 4.0 min on 16 vCPUs (Intel Xeon).", "r²SCAN single point (9 atoms, 960 k-points, spin-polarised): 87 s on 16 vCPUs (AMD EPYC).", "Together these used 3.1 vCPU-hours."]}}